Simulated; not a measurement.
{"formula": "Bi3In5O12", "space_group": "Ia-3d", "property": "spin–orbit splittings at the band edges", "method": {"name": "r²SCAN with spin–orbit coupling", "program": "dft", "known_error": "In our tests on 11 semiconductors with no atom heavier than tellurium, r²SCAN's split-off energies were typically 5% under the measured ones (in Carrier and Wei, arXiv:cond-mat/0403409), while its gaps are usually too narrow, and its spin splittings have had only one test against measurement (Sakano et al., arXiv:1205.3005)."}, "notes": ["The bands, and so the gap, were made self-consistent with spin–orbit coupling, with no atom moved.", "The crystal has an inversion, which with time reversal keeps every level twofold, so no band's spins are split.", "Coordinates of k are in the reciprocal axes of the conventional cell.", "The remaining notes are on the crystal's structure and ground state.", "With spin–orbit coupling a gap in r²SCAN is usually too narrow, so it needn't be nearer the real one than the gap without."], "caution": "The crystal's structure or ground state is in some doubt; see the notes after the results.", "values": {"r²SCAN_gap_without_the_coupling_eV": 2.87, "r²SCAN_gap_with_the_coupling_eV": 2.55, "valence_top_at": "Γ", "conduction_bottom_at": "near k = (0.58, 0.42, 0.42)", "valence_spin_splitting_meV": 0, "valence_spin_splitting_coefficient_α_eV_Å": 0, "conduction_spin_splitting_meV": 0, "conduction_spin_splitting_coefficient_α_eV_Å": 0}, "structure": {"cell": {"a": 13.242}, "sites": [["Bi", "24c", 0.125, 0, 0.25], ["In", "16a", 0, 0, 0], ["In", "24d", 0.375, 0, 0.25], ["O", "96h", 0.0239, 0.0609, 0.6504]], "relaxed_in": "r²SCAN", "starting_structure": "a calculated one from the Alexandria database"}, "ground_state": {"method": "r²SCAN", "program": "dft", "energy_above_hull_meV_per_atom": 118, "magnetic_order": "none"}, "notes_on_the_results": {"notes": ["Without the coupling, neither edge is a threefold level that lies clear of the other bands, so no split-off energy is given.", "The remaining notes are on the crystal's structure and ground state.", "The ground state's band edges weren't searched for again with spin–orbit coupling, so its gap with that may be too wide.", "Without spin–orbit coupling, a wide gap in r²SCAN of an oxide of Bi is typically within about 10% of the measured edge of absorption."]}, "run_times": {"this_property": ["r²SCAN+SOC single point with band energies (80 atoms, 2×2×2 k-mesh, with a search for the band edges over many further k-points): 2.0 min on 16 vCPUs (Intel Xeon)."]}}